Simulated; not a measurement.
{"formula": "BaSrCaWO6", "space_group": "F-43m", "property": "phonon spectrum", "method": {"name": "harmonic phonons by finite displacements in r²SCAN", "program": "Our DFT code for the forces and phonopy 4.13 for the interpolation, with our own scripts for the force constants and sums", "known_error": "In our tests of r²SCAN, 11 of 136 crystals with a measured structure had an imaginary mode, and in 7 crystals whose lowest mode was at 20i to 73i cm⁻¹, VASP's lay within 9 cm⁻¹ of it."}, "notes": ["The force constants are from frozen waves at 6 distinct wavevectors, on a superlattice that is at least 16 Å across.", "The LO–TO splitting is from Born charges and ε∞ found by perturbation theory in our DFT code with r²SCAN.", "The zone's boundary is listed only where a wave doubles the cell.", "The dispersion's lines are in the reciprocal axes of the conventional cell, and run from Γ up to the wave that doubles the primitive cell. A point with * is interpolated, which is least sure for the lowest branches, and can make a real mode imaginary. At ζ = 0 the longitudinal modes have their shift for that direction.", "A negative frequency is an imaginary one.", "The values leave out spin–orbit coupling.", "The remaining notes are on the crystal's structure and ground state.", "In a wide-gap oxide of Ti, V, Nb, Ta, Mo or W, the gap in r²SCAN is typically 0 to 15% below the measured edge of absorption, by our tests."], "caution": "Some of these results are doubtful; see the notes after them.", "structure": {"cell": {"a": 8.336}, "sites": [["Ba", "4a", 0, 0, 0], ["Sr", "4b", 0.5, 0.5, 0.5], ["Ca", "4c", 0.25, 0.25, 0.25], ["W", "4d", 0.75, 0.75, 0.75], ["O", "24g", 0.52, 0.25, 0.25]], "relaxed_in": "r²SCAN", "starting_structure": "a calculated one from the Materials Project"}, "values": {"has_imaginary_modes": true, "most_imaginary_frequency_cm-1": -150, "most_imaginary_at": "Γ", "highest_frequency_cm-1": 861, "optical_frequencies_at_gamma_cm-1": [-150, -150, -150, 12, 12, 12, 103, 103, 103, 167, 167, 167, 247, 247, 247, 314, 314, 314, 407, 407, 407, 616, 616, 616, 621, 621, 861], "frequencies_at_zone_boundary_cm-1": {"X": [-134, -51, -51, 61, 75, 75, 78, 78, 116, 129, 129, 136, 197, 197, 209, 255, 255, 263, 352, 352, 372, 372, 414, 438, 610, 610, 623, 626, 747, 851], "L": [-108, -76, -76, 40, 40, 60, 79, 79, 102, 108, 108, 144, 149, 216, 216, 287, 287, 294, 299, 299, 387, 388, 388, 437, 599, 599, 639, 639, 772, 855]}, "dispersion_cm-1": {"(ζ, 0, 0)": {"ζ = 0": [-150, -150, -150, 0, 0, 0, 12, 12, 81, 103, 103, 128, 167, 167, 167, 247, 247, 314, 314, 314, 385, 407, 407, 412, 616, 616, 621, 621, 759, 861], "ζ = 1/2": [-142, -92, -92, 9, 9, 62, 62, 73, 97, 97, 101, 149, 187, 187, 190, 255, 255, 276, 325, 325, 395, 395, 398, 425, 613, 613, 623, 623, 756, 857], "ζ = 1": [-134, -51, -51, 61, 75, 75, 78, 78, 116, 129, 129, 136, 197, 197, 209, 255, 255, 263, 352, 352, 372, 372, 414, 438, 610, 610, 623, 626, 747, 851]}, "(ζ, ζ, 0)": {"ζ = 0": [-150, -150, -150, 0, 0, 0, 12, 12, 81, 103, 103, 128, 167, 167, 167, 247, 247, 314, 314, 314, 385, 407, 407, 412, 616, 616, 621, 621, 759, 861], "ζ = 1/2": [-110, -74, -72, 24, 47, 70, 75, 78, 101, 107, 109, 142, 168, 205, 222, 262, 275, 295, 304, 332, 364, 390, 411, 430, 598, 614, 625, 640, 764, 854], "ζ = 1": [-134, -51, -51, 61, 75, 75, 78, 78, 116, 129, 129, 136, 197, 197, 209, 255, 255, 263, 352, 352, 372, 372, 414, 438, 610, 610, 623, 626, 747, 851]}, "(ζ, ζ, ζ)": {"ζ = 0": [-150, -150, -150, 0, 0, 0, 12, 12, 81, 103, 103, 128, 167, 167, 167, 247, 247, 314, 314, 314, 385, 407, 407, 412, 616, 616, 621, 621, 759, 861], "ζ = 1/4*": [-132, -117, -117, 22, 22, 62, 62, 65, 91, 105, 105, 126, 158, 195, 195, 266, 266, 305, 305, 306, 385, 400, 400, 425, 610, 610, 627, 627, 762, 859], "ζ = 1/2": [-108, -76, -76, 40, 40, 60, 79, 79, 102, 108, 108, 144, 149, 216, 216, 287, 287, 294, 299, 299, 387, 388, 388, 437, 599, 599, 639, 639, 772, 855]}}, "density_of_states": {"bin_width_cm-1": 50, "percent_of_modes": [5, 13, 12, 5, 5, 10, 7, 7, 7, 0, 0, 1, 13, 0, 0, 3, 0, 3], "percent_imaginary": 10.3}, "mean_frequency_cm-1": null, "zero_point_energy_meV_per_atom": null, "vibrational_entropy_J_per_K_mol_atoms": null, "isochoric_heat_capacity_J_per_K_mol_atoms": null}, "ground_state": {"method": "r²SCAN", "program": "our DFT code", "energy_above_hull_meV_per_atom": 38, "magnetic_order": "none"}, "notes_on_the_results": {"notes": ["There are imaginary modes at 6 of the 6 wavevectors that were calculated. The lowest calculated mode is 150i cm⁻¹ at Γ. It has 100% of its kinetic energy on O. O moves furthest. So the crystal would distort at 0 K, unless zero-point motion prevents it. Heat can make such a structure stable, which harmonic phonons can't show.", "The optical frequencies at Γ are without the shift of the longitudinal modes, which takes none above the highest.", "The sums over the modes don't count as values, since they need every mode to be real. With every imaginary mode, which is 10.3% of all, taken as a real one of the same size, the sums over the zone give a mean frequency of 292 cm⁻¹, a zero-point energy of 54.4 meV per atom, and at 298 K an entropy of 28.1 and a heat capacity of 20.3 J/(K·mol of atoms). The lowest gap in the spectrum runs from 223 to 247 cm⁻¹.", "The remaining notes are on the crystal's structure and ground state.", "Another structure of this formula, one from the Materials Project in space group Cm, lies 25 meV per atom below the crystal."]}, "run_times": {"this_property": ["Our DFT code, r²SCAN single point, 7 runs (10 atoms, 128 k-points): 9 to 21 s each on 4 vCPUs (AMD EPYC), summing to 1.8 min.", "Our DFT code, r²SCAN single point, 31 runs: from 7 s (20 atoms, 64 k-points) to 31 s (40 atoms, 32 k-points) on 16 vCPUs, summing to 9.0 min.", "Our DFT code, r²SCAN DFPT permittivity and Born charges with their ground state (10 atoms, 4×4×4 k-mesh, further k-points of its own for the field's response): 13 s on 4 vCPUs (AMD EPYC).", "phonopy, phonon spectrum and thermal properties from given force constants (10 atoms): 3 s on 4 vCPUs (AMD EPYC).", "phonopy, phonon density of states from given force constants (10 atoms): 3 s on 4 vCPUs (AMD EPYC).", "phonopy, phonon dispersion from given force constants (10 atoms): 2 s on 4 vCPUs (AMD EPYC).", "Together these used 2.5 vCPU-hours."]}}